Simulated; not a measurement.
{"material": "amorphous SiO₂/largely crystalline HfO₂ with an oxide layer of 75% Ge and 25% Ca", "family": "dipole layers between amorphous silica and largely crystalline hafnia", "design": {"dopant": "Ge", "codopant": "Ca", "share": 25}, "added_cations_1e14_per_cm2": {"Ca": 1.81, "Ge": 5.44}, "method": "Learned potentials made this structure. NEP89 quenched the two films, and PET-MAD relaxed them, and then, with every mass set to 25 u, melted the middle of the stack at 5000 K, held it at 3200 K for 4.5 ps, cooled it to 1400 K in 9 ps and then to 100 K, and relaxed it. r²SCAN at 500 eV (PAW, Γ point, dipole correction) then relaxed it for up to 12 steps, towards 0.12 eV/Å. Atoms tagged 0 stayed where the potentials put them, and those tagged 2 moved as one body. The undoped stacks' and crystalline oxides' values were calculated beforehand in the DFT code, with the same PAW files. A threshold shift is the vacuum step of a blank, which is the same stack with a layer of HfO₂, less this stack's.", "check_against_measurements": "This method missed its check: for six elements, differences between mean shifts were 0.32 V off, where 0.25 was allowed and predicting no change gives 0.44. That supports a large change's direction, and not its size. The other quantities are unchecked. No measured shift was compared for Ca. No measured shift was compared for Ge.", "limits": "There is no silicon channel, gate metal or fixed charge, and the layer was put at the interface by hand. The potentials have no explicit long-range electrostatics. PET-MAD's energies favour large dipoles more than r²SCAN's do, so it probably exaggerates differences between layers. The slab's free faces can set its gap. The melt's height is fixed by an assumed volume for each oxide, which the added thickness mostly repeats.", "note": "This is one small glass. Its step scatters from glass to glass by 0.6 to 1.2 V, depending on the layer, so only the mean of many is a prediction. A state's shares are as the DFT code divides it among the atoms, and another division would give other shares.", "zero_of_the_shifts": "The blank only adds HfO₂ to HfO₂, which should shift nothing, yet its vacuum step lies 0.26 ± 0.05 V from that of the stack with no layer, for an unknown cause. So the zero of these shifts is unsure by about that much, and those from the blank were mostly more negative than the measured ones. This layer's mean shift is negative from the blank and positive from the stack with no layer, so the calculation doesn't show which way it moves a threshold.", "threshold_shift_of_all_cells_V": {"mean": -0.26, "standard_error": 0.087, "cells": 128, "mean_from_the_stack_with_no_layer": 0.005}, "r2SCAN": {"vacuum_step_hafnia_less_silica_eV": -0.997, "slab_gap_eV": 3.762, "highest_filled_state_shares": {"O": 0.96, "Si": 0.0, "Hf": 0.03, "Ge": 0.01, "Ca": 0.0}, "lowest_empty_state_shares": {"O": 0.56, "Si": 0.04, "Hf": 0.15, "Ge": 0.24, "Ca": 0.01}, "threshold_shift_V": -0.528, "largest_force_left_eV_per_angstrom": 0.315, "dopants": {"Ca": {"effective_coordination_number": 4.85, "oxygen_bond_angstrom": 2.338, "share_of_its_oxygens_on_Si": 0.0, "share_of_its_oxygens_on_Hf": 0.9}, "Ge": {"effective_coordination_number": 4.05, "oxygen_bond_angstrom": 1.77, "share_of_its_oxygens_on_Si": 0.32, "share_of_its_oxygens_on_Hf": 0.37}}, "Si_O_Si_bridges": 44, "oxygens_on_one_Si": 8, "O_O_bonds": 0}, "structure_from_the_learned_potentials": {"cell_angstrom": [10.5, 10.5, 29.0], "elements": "O Si Si O O O Si O O O O Si O Si Si O Si Si O O O Si Si O O O O O O O O O Si O O O Si Si O O O Si O O O O Si O Si O Si O O O O Si O O Si Si O O Si Si O O Si O Si O O O Hf O O Hf O O Hf O O O Hf Hf Hf O O Hf O O Hf O O Hf O O O Hf O O O O O O Hf Hf O O O O O O O O O O O Hf Hf O O O O O O Hf Hf O O Hf O O Hf Hf Hf O O O O Hf O Hf Hf Hf O Ge O O O Ge Ge O O O Ge O Ca O O Ge Ca O O O Ge O", "tags": "1101111001111010111110111011011110010100000000110000011001111100100100001221221122211221221112221111111221112112122212211121221222112222211112211111111111111111111111", "positions_angstrom": [[1.785, 2.734, 9.576], [1.605, 8.093, 9.377], [0.545, 3.571, 8.827], [9.155, 6.332, 18.581], [10.369, 4.149, 10.186], [8.46, 1.96, 9.787], [5.072, 1.858, 11.681], [4.433, 6.752, 5.24], [5.133, 9.379, 5.736], [5.141, 8.84, 10.108], [4.841, 5.484, 9.466], [0.282, 4.618, 11.703], [9.248, 1.611, 13.118], [8.955, 9.348, 6.877], [4.193, 1.118, 14.707], [5.259, 4.156, 5.296], [9.516, 7.118, 10.853], [9.546, 0.151, 12.49], [8.269, 9.835, 13.056], [4.085, 3.045, 11.132], [8.499, 3.792, 11.979], [8.358, 6.497, 8.13], [2.063, 0.37, 12.951], [6.614, 2.233, 11.647], [3.243, 9.818, 12.508], [4.256, 7.725, 7.678], [8.909, 6.364, 9.593], [10.241, 6.093, 11.85], [6.817, 6.023, 8.054], [5.074, 10.341, 15.25], [8.915, 7.245, 14.12], [3.63, 7.171, 11.597], [5.69, 10.251, 9.461], [9.848, 2.943, 7.853], [9.446, 10.3, 8.091], [0.56, 10.248, 12.982], [4.066, 5.213, 5.674], [2.485, 2.936, 11.035], [5.896, 3.523, 7.707], [5.955, 1.586, 5.781], [10.474, 4.151, 5.564], [6.244, 3.152, 6.161], [1.408, 8.662, 7.914], [2.59, 8.597, 5.673], [10.284, 9.016, 5.951], [8.441, 7.936, 7.451], [7.72, 3.01, 10.786], [9.62, 0.017, 10.856], [6.064, 0.06, 6.395], [7.864, 3.404, 5.974], [1.165, 8.214, 6.381], [2.559, 4.74, 5.227], [1.379, 4.453, 7.73], [7.294, 10.155, 9.606], [2.011, 1.717, 11.993], [1.242, 4.994, 6.178], [0.971, 6.608, 6.21], [2.458, 6.686, 9.233], [9.147, 3.193, 13.372], [8.751, 0.359, 9.524], [4.913, 0.745, 10.5], [7.066, 4.176, 9.924], [9.262, 3.897, 6.638], [3.867, 6.323, 8.467], [2.437, 9.279, 10.065], [5.434, 0.229, 7.894], [4.122, 8.143, 6.08], [0.24, 7.981, 10.231], [6.134, 4.733, 8.768], [9.126, 5.378, 7.28], [7.634, 10.082, 6.238], [3.843, 5.244, 7.273], [3.841, 2.653, 17.703], [5.619, 7.676, 21.957], [5.618, 10.399, 21.763], [4.055, 7.512, 18.08], [9.119, 7.675, 21.955], [7.371, 5.189, 23.718], [0.249, 7.551, 18.439], [7.182, 1.255, 16.454], [9.121, 10.399, 21.764], [0.368, 2.749, 23.768], [9.119, 3.896, 23.345], [9.096, 4.716, 19.696], [7.493, 4.61, 16.232], [3.868, 5.19, 23.718], [9.117, 2.425, 21.955], [5.553, 10.329, 19.617], [3.868, 7.998, 23.77], [7.368, 2.748, 23.773], [9.168, 10.267, 19.604], [0.425, 3.909, 19.599], [6.058, 7.782, 13.601], [9.12, 9.146, 23.347], [0.369, 7.998, 23.77], [0.37, 10.44, 23.72], [6.074, 3.851, 17.571], [2.165, 5.032, 19.476], [7.803, 6.62, 16.573], [0.062, 7.454, 16.342], [7.299, 6.256, 20.174], [7.267, 9.049, 19.933], [3.749, 9.194, 19.087], [0.368, 5.19, 23.718], [2.119, 3.896, 23.344], [7.444, 7.574, 18.604], [3.862, 6.364, 19.95], [2.293, 4.108, 17.543], [7.369, 10.438, 23.72], [2.366, 1.324, 18.041], [9.044, 8.789, 18.097], [9.12, 5.149, 21.76], [0.626, 6.41, 20.112], [2.12, 10.398, 21.763], [5.619, 5.15, 21.762], [5.619, 2.425, 21.958], [7.341, 1.023, 20.055], [5.619, 3.896, 23.345], [7.368, 6.561, 22.244], [3.89, 0.957, 20.258], [4.041, 5.525, 13.706], [8.764, 3.757, 17.726], [2.119, 2.424, 21.955], [4.168, 2.322, 15.768], [3.869, 2.749, 23.771], [3.868, 1.309, 22.246], [5.672, 4.904, 19.617], [7.369, 7.998, 23.772], [2.118, 5.15, 21.762], [2.119, 9.146, 23.346], [3.958, 3.81, 19.489], [5.72, 6.449, 18.227], [0.368, 6.56, 22.244], [5.62, 9.146, 23.347], [0.367, 1.31, 22.245], [2.118, 7.676, 21.954], [3.869, 10.44, 23.721], [5.408, 1.369, 18.332], [0.654, 9.212, 19.407], [2.148, 0.114, 19.648], [6.177, 5.244, 14.974], [7.368, 1.31, 22.246], [3.868, 6.561, 22.244], [7.36, 2.192, 18.296], [9.115, 1.12, 18.219], [8.916, 7.763, 15.797], [2.154, 6.763, 17.981], [7.822, 9.157, 15.554], [2.003, 4.52, 11.593], [2.782, 6.146, 12.693], [3.717, 8.856, 11.142], [8.548, 3.684, 14.763], [6.01, 9.147, 17.675], [8.214, 7.755, 11.537], [5.173, 6.572, 14.616], [4.746, 1.523, 13.212], [0.369, 2.474, 17.92], [2.598, 0.748, 14.437], [1.514, 6.546, 13.701], [6.531, 10.178, 16.254], [1.963, 5.968, 15.784], [0.152, 3.793, 13.093], [7.316, 3.689, 19.878], [0.39, 1.078, 20.144], [7.757, 8.161, 13.189], [4.14, 7.149, 15.966]]}, "structure_after_r2SCAN": {"cell_angstrom": [10.5, 10.5, 29.0], "elements": "O Si Si O O O Si O O O O Si O Si Si O Si Si O O O Si Si O O O O O O O O O Si O O O Si Si O O O Si O O O O Si O Si O Si O O O O Si O O Si Si O O Si Si O O Si O Si O O O Hf O O Hf O O Hf O O O Hf Hf Hf O O Hf O O Hf O O Hf O O O Hf O O O O O O Hf Hf O O O O O O O O O O O Hf Hf O O O O O O Hf Hf O O Hf O O Hf Hf Hf O O O O Hf O Hf Hf Hf O Ge O O O Ge Ge O O O Ge O Ca O O Ge Ca O O O Ge O", "tags": "1101111001111010111110111011011110010100000000110000011001111100100100001221221122211221221112221111111221112112122212211121221222112222211112211111111111111111111111", "positions_angstrom": [[1.759, 2.648, 9.545], [1.641, 8.095, 9.368], [0.545, 3.571, 8.827], [9.781, 6.039, 18.539], [10.452, 4.226, 10.169], [8.629, 1.952, 9.81], [5.174, 1.76, 11.593], [4.433, 6.752, 5.24], [5.133, 9.379, 5.736], [5.252, 8.747, 10.015], [4.84, 5.47, 9.463], [0.541, 4.686, 11.63], [9.576, 1.566, 12.912], [8.955, 9.348, 6.877], [4.468, 0.909, 14.616], [5.259, 4.156, 5.296], [9.606, 7.124, 10.855], [9.772, 0.052, 12.435], [8.539, 9.834, 13.161], [4.196, 2.942, 11.022], [8.533, 3.739, 11.982], [8.358, 6.497, 8.13], [2.283, 0.248, 12.902], [6.706, 2.118, 11.506], [3.452, 9.673, 12.497], [4.256, 7.725, 7.678], [8.883, 6.408, 9.617], [10.508, 6.153, 11.779], [6.817, 6.023, 8.054], [5.33, 10.104, 15.144], [9.557, 7.299, 14.091], [3.788, 7.069, 11.5], [5.749, 10.192, 9.424], [9.848, 2.943, 7.853], [9.446, 10.3, 8.091], [0.788, 10.122, 12.911], [4.066, 5.213, 5.674], [2.592, 2.812, 10.937], [5.896, 3.523, 7.707], [5.955, 1.586, 5.781], [10.474, 4.151, 5.564], [6.244, 3.152, 6.161], [1.408, 8.662, 7.914], [2.59, 8.597, 5.673], [10.284, 9.016, 5.951], [8.441, 7.936, 7.451], [7.801, 2.994, 10.747], [9.724, -0.091, 10.808], [6.064, 0.06, 6.395], [7.864, 3.404, 5.974], [1.165, 8.214, 6.381], [2.559, 4.74, 5.227], [1.379, 4.453, 7.73], [7.343, 10.196, 9.603], [2.211, 1.591, 11.935], [1.242, 4.994, 6.178], [0.971, 6.608, 6.21], [2.456, 6.667, 9.219], [9.379, 3.109, 13.222], [8.825, 0.344, 9.536], [4.92, 0.62, 10.47], [7.116, 4.148, 9.882], [9.262, 3.897, 6.638], [3.867, 6.323, 8.467], [2.533, 9.221, 10.079], [5.434, 0.229, 7.894], [4.122, 8.143, 6.08], [0.254, 8.018, 10.152], [6.134, 4.733, 8.768], [9.126, 5.378, 7.28], [7.634, 10.082, 6.238], [3.843, 5.244, 7.273], [4.437, 2.286, 17.633], [6.261, 7.28, 21.773], [6.26, 10.003, 21.58], [4.677, 7.136, 17.906], [9.761, 7.279, 21.772], [8.013, 4.793, 23.534], [0.92, 7.123, 18.244], [7.709, 0.774, 16.303], [9.763, 10.003, 21.58], [1.01, 2.353, 23.584], [9.761, 3.5, 23.161], [9.64, 4.315, 19.518], [7.901, 4.342, 16.155], [4.51, 4.794, 23.535], [9.759, 2.029, 21.772], [6.14, 9.934, 19.443], [4.51, 7.602, 23.586], [8.01, 2.352, 23.59], [9.795, 9.927, 19.384], [0.99, 3.57, 19.414], [6.431, 7.504, 13.482], [9.762, 8.75, 23.163], [1.011, 7.602, 23.586], [1.012, 10.044, 23.537], [6.546, 3.415, 17.487], [2.774, 4.658, 19.343], [8.472, 6.242, 16.434], [0.733, 6.884, 16.218], [7.874, 5.858, 19.974], [8.021, 8.685, 19.624], [4.288, 8.776, 18.986], [1.01, 4.794, 23.535], [2.761, 3.5, 23.161], [8.033, 7.143, 18.377], [4.54, 5.971, 19.779], [2.881, 3.708, 17.441], [8.011, 10.042, 23.537], [2.963, 0.921, 17.892], [9.605, 8.378, 17.518], [9.762, 4.753, 21.577], [1.324, 6.076, 19.951], [2.762, 10.002, 21.58], [6.261, 4.754, 21.578], [6.261, 2.029, 21.774], [7.951, 0.632, 19.851], [6.261, 3.5, 23.161], [8.01, 6.165, 22.061], [4.508, 0.575, 20.064], [4.554, 5.267, 13.415], [9.265, 3.434, 17.578], [2.761, 2.028, 21.772], [4.608, 2.11, 15.664], [4.511, 2.353, 23.587], [4.51, 0.913, 22.063], [6.254, 4.502, 19.458], [8.011, 7.602, 23.588], [2.76, 4.754, 21.578], [2.761, 8.75, 23.162], [4.531, 3.414, 19.41], [6.346, 6.019, 17.982], [1.01, 6.164, 22.06], [6.262, 8.75, 23.163], [1.009, 0.914, 22.062], [2.76, 7.28, 21.77], [4.511, 10.044, 23.538], [5.995, 0.929, 18.149], [1.164, 8.883, 19.071], [2.767, -0.295, 19.475], [6.566, 4.958, 14.927], [8.01, 0.914, 22.063], [4.51, 6.165, 22.06], [7.936, 1.793, 18.102], [9.726, 0.772, 18.007], [9.581, 7.517, 15.825], [2.798, 6.342, 17.857], [7.939, 8.623, 15.343], [2.221, 4.428, 11.447], [3.169, 5.894, 12.583], [3.859, 8.753, 11.086], [8.901, 3.434, 14.7], [6.425, 8.742, 17.532], [8.435, 7.757, 11.702], [5.612, 6.287, 14.44], [4.94, 1.373, 13.124], [1.0, 2.123, 17.732], [2.841, 0.634, 14.391], [1.909, 6.055, 13.659], [6.833, 9.814, 16.065], [2.533, 5.499, 15.69], [0.335, 3.779, 12.936], [7.893, 3.27, 19.739], [0.999, 0.686, 19.962], [8.129, 8.135, 13.433], [4.592, 6.804, 15.819]]}, "run_times": ["melt and quench of 2 cells with the learned potential PET-MAD, 64 runs (166 atoms): 2,285 to 4,811 s each on 4 vCPUs (AMD EPYC, Intel Xeon).", "r²SCAN relaxation, 128 runs (166 atoms): 95 to 694 s each on 16 vCPUs (AMD EPYC, Intel Xeon).", "HSE06 single point, 4 runs (166 atoms): 393 to 558 s each on 16 vCPUs (AMD EPYC)."]}